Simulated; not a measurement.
{"formula": "SrAg5F8", "space_group": "I-4m2", "property": "relaxed structure and formation energy", "method": {"name": "r²SCAN", "program": "dft", "known_error": "On oxides and halides in our tests, it missed measured formation enthalpies by 0.07 eV per atom and volumes by 1% on average. Its competing phases and elements may have used any of our builds. Put on one zero, their energies agreed within 0.13 meV per atom in nine of ten, but about one magnetic run in fifty ended in another state."}, "notes": ["The hull is built from a list of measured and predicted phases of these elements, in the same method. Most of those were relaxed by a learned potential and then loosely by DFT, which in a few left the potential's cell as it was.", "In our tests the cohesive energies of 22 transition metals missed by 0.4 eV per atom on average, and a compound carries its elements' errors in proportion.", "A label such as Ag1 counts that element's sites, in the structure's order.", "The formation energy is relative to fcc Ag, fcc Sr (ferromagnetic in r²SCAN, unlike the real metal; the moments lower that metal by about 8 meV per Sr atom) and F₂ molecules.", "Its gap is called direct or indirect in the zone of the magnetic cell, which is twice as large as the crystal's primitive cell and folds its bands.", "r²SCAN can choose the wrong magnetic order, or give one to a crystal that really has none."], "caution": "Some of these results are doubtful; see the notes after them.", "structure": {"cell": {"a": 7.262, "c": 7.909}, "sites": [["Ag", "2a", 0, 0, 0], ["Ag", "8i", 0.2609, 0, 0.3591], ["Sr", "2c", 0, 0.5, 0.25], ["F", "8i", 0.1857, 0, 0.6694], ["F", "8i", 0.2999, 0, 0.0279]], "relaxed_in": "r²SCAN", "before_relaxation": {"source": "a calculated one from the Alexandria database", "space_group": "I-4m2", "cell": {"a": 7.722, "c": 7.526}, "sites": [["Ag", "2a", 0, 0, 0], ["Ag", "8i", 0.2468, 0, 0.3419], ["Sr", "2c", 0, 0.5, 0.25], ["F", "8i", 0.2014, 0, 0.646], ["F", "8i", 0.2996, 0, 0.0395]]}}, "values": {"formation_energy_eV_per_atom": -1.82, "energy_above_hull_meV_per_atom": 42, "cohesive_energy_eV_per_atom": 3.48, "band_gap_eV": 0.12, "gap_is_direct": false, "least_direct_gap_eV": 0.22, "density_g_per_cm3": 6.2, "volume_Å3_per_atom": 14.9, "magnetic_order": "antiferromagnetic", "kind_of_order_is_decided_in_this_method": true, "net_moment_μB_per_formula_unit": 0.0, "dimensions_of_bonding": 3, "is_polar": false, "nearest_neighbours_Å": {"Ag–F": 2.19, "Sr–F": 2.37}, "neighbours": {"Ag1": "4 F at 2.19 Å [AgF₄ square]", "Ag2": "6 F at 2.34 to 2.64 Å and 2 Ag at 3.00 Å [AgF₆ octahedron, uneven bonds, angles 70 to 107°]", "Sr": "8 F (4 at 2.37 and 4 at 2.63 Å) [SrF₈ triangular dodecahedron]", "F1": "3 Ag (2 at 2.34 and 1 at 2.51 Å) and 1 Sr at 2.37 Å", "F2": "4 Ag (1 at 2.19, 2 at 2.43 and 1 at 2.64 Å) and 1 Sr at 2.63 Å"}, "shortest_distances_of_other_pairs_Å": {"Ag–Sr": 3.55}, "lowest_mixture_of_other_formulas": [{"formula": "AgF", "space_group": "P6_3/mmc", "share_of_atoms": 0.571, "formation_energy_eV_per_atom": -1.159, "structure_is_from": "our own calculations"}, {"formula": "SrAgF4", "space_group": "I4/mcm", "share_of_atoms": 0.429, "formation_energy_eV_per_atom": -2.799, "structure_is_by_analogy": true}], "energy_above_that_mixture_meV_per_atom": 42}, "notes_on_the_results": {"notes": ["DFT reaches this structure both by itself and after a learned potential has taken the relaxation's first steps. No distortion of lower symmetry was looked for, except any that an order of spins or orbitals brings, so the crystal may be unstable against one.", "Through its 4 F, Ag1 shares corners with 12 Ag (Ag–F–Ag 90 to 129°) and 4 Sr. Through its 6 F, Ag2 shares a face with 1 Sr, edges with 6 Ag, and corners with 3 Ag (Ag–F–Ag 90 to 129°) and 3 Sr. Through its 8 F, Sr shares faces with 4 Ag, and corners with 16 Ag.", "Another structure of this formula, one from Alexandria in space group I-4, lies 10 meV per atom below the crystal. That structure has a formation energy of −1.830 eV per atom and 14.1 Å³ per atom, and is listed with 14 atoms in its primitive cell. On its own mesh of k-points, that structure's gap is 0.5 eV in r²SCAN (a full calculation may find another magnetic order, and a gap that differs by about 1 eV).", "The AgF in the mixture lies 20 meV per atom below a measured form, which is in space group Fm-3m (COD 9008598).", "Without a U, the gap in r²SCAN of a compound with moments on an open d shell can be several times too narrow."]}, "run_times": {"relaxation_and_ground_state": ["The learned potential PET-MAD, first guess at the structure, which DFT may not use (14 atoms): 14 s on 4 vCPUs (AMD EPYC).", "r²SCAN single point, 11 runs (14 atoms): from 15 s (5×5×5 k-mesh, light settings) to 30 s (5×5×5 k-mesh, spin-polarised, light settings) on 4 vCPUs (AMD EPYC), summing to 4.2 min.", "r²SCAN single point, 8 runs (spin-polarised): from 13 s (14 atoms, 5×5×5 k-mesh, light settings) to 44 s (28 atoms, 256 k-points) on 16 vCPUs (AMD EPYC), summing to 3.2 min.", "r²SCAN relaxation, 3 runs (14 atoms, spin-polarised): from 9 s (72 k-points, 2 steps) to 24 s (192 k-points, 5 steps) on 16 vCPUs (AMD EPYC), summing to 53 s.", "r²SCAN single point with band energies, 3 runs (28 atoms, 256 k-points, spin-polarised): from 83 s (bands at 15 k-points) to 1.9 min (bands at 87 k-points) on 16 vCPUs (AMD EPYC), summing to 4.8 min.", "Together these used 2.7 vCPU-hours."]}}